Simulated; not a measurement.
{"formula": "Fe3Pu(BO3)4", "space_group": "C2", "property": "magnetic ground state among collinear orders", "method": {"name": "r²SCAN+U (U = 2.5 eV on Fe and 1 eV on Pu)", "program": "dft", "known_error": "On oxides and halides with a U in our tests, it told rightly whether a magnet has a net moment or is an antiferromagnet in 158 of 184, missed measured ordered moments by 0.3 μB on average, and gave an order to 10 of 11 that really have none."}, "notes": ["The moments are spins alone, and a site's is that within a sphere whose radius is about 0.4 of its atom's shortest bond.", "A label such as Fe2 counts that element's sites, in the structure's order.", "The values with spin–orbit coupling rest on a further run, with no atom moved and the spins started along c. All the others leave it out. A small change in an actinide's spin doesn't show that the coupling matters little.", "The moments on plutonium are the spins alone, without the orbital moment, which opposes the spin and is usually as large or larger. The real moments on plutonium, and their order, may be quite different, or they may vanish. With five 5f electrons plutonium's real moment is about 1 μB at most, and with six it is zero, so a larger spin here doesn't mean a larger real moment.", "In our tests on oxides, the gap in r²SCAN with a U missed measured ones by 0.5 eV on average, and was about as often too wide as too narrow.", "With spin–orbit coupling a gap in r²SCAN+U is usually too narrow, so it needn't be nearer the real one than the gap without."], "caution": "Some of these results are doubtful; see the notes after them.", "values": {"magnetic_order": "antiferromagnetic", "kind_of_order_is_decided_in_this_method": true, "net_moment_μB_per_formula_unit": 0.0, "site_moments_μB": {"Fe2": [4.02, -4.02], "Fe1": [4.02, -4.02], "Pu": [4.44, -4.44], "O4": [0.08, -0.08], "O5": [0.07, -0.07], "O6": [0.07, -0.07]}, "with_spin_orbit": {"sizes_of_spin_moments_μB": {"Fe": 4.01, "Pu": 4.26}}, "without_it_on_the_same_k_points": {"sizes_of_spin_moments_μB": {"Fe": 4.02, "Pu": 4.44}}, "list_of_orders": [{"order": "the ground state's order (spins opposed in all of the Fe2–Fe2 pairs at 3.18 Å, all of the Fe1–Fe2 pairs at 3.20 Å, all of the Fe1–Pu pairs at 3.74 Å, all of the Fe2–Pu pairs at 3.88 Å and all of the bridged Pu–Pu pairs at 6.10 Å)", "energy_meV_per_magnetic_atom": -27}, {"order": "spins opposed in all of the Fe2–Fe2 pairs at 3.18 Å, all of the Fe1–Fe2 pairs at 3.20 Å, all of the Fe1–Pu pairs at 3.74 Å, none of the Fe2–Pu pairs at 3.88 Å and all of the bridged Pu–Pu pairs at 6.10 Å", "energy_meV_per_magnetic_atom": -22}, {"order": "spins opposed in all of the Fe2–Fe2 pairs at 3.18 Å, all of the Fe1–Fe2 pairs at 3.20 Å, half of the Fe1–Pu pairs at 3.74 Å, all of the Fe2–Pu pairs at 3.88 Å and none of the bridged Pu–Pu pairs at 6.10 Å", "energy_meV_per_magnetic_atom": -22}, {"order": "Fe opposed to Pu (spins opposed in none of the Fe2–Fe2 pairs at 3.18 Å, none of the Fe1–Fe2 pairs at 3.20 Å, all of the Fe1–Pu pairs at 3.74 Å, all of the Fe2–Pu pairs at 3.88 Å and none of the bridged Pu–Pu pairs at 6.10 Å)", "energy_meV_per_magnetic_atom": -16.0}, {"order": "parallel spins", "energy_meV_per_magnetic_atom": 0}]}, "structure": {"cell": {"a": 7.435, "b": 9.696, "c": 6.102, "beta": 112.06}, "sites": [["Fe", "2a", 0, 0, 0], ["Fe", "4c", 0.2273, 0.3214, 0.5563], ["Pu", "2a", 0, 0.5336, 0], ["B", "2b", 0, 0.0487, 0.5], ["B", "2b", 0, 0.6008, 0.5], ["B", "4c", 0.2248, 0.2699, 0.0546], ["O", "2b", 0, 0.1911, 0.5], ["O", "2b", 0, 0.4585, 0.5], ["O", "4c", 0.0711, 0.9768, 0.3544], ["O", "4c", 0.0867, 0.6674, 0.3666], ["O", "4c", 0.1724, 0.339, 0.2175], ["O", "4c", 0.2095, 0.1304, 0.0226], ["O", "4c", 0.212, 0.8494, 0.0894]], "relaxed_in": "r²SCAN+U (U = 2.5 eV on Fe and 1 eV on Pu)", "starting_structure": "a calculated one from the Alexandria database"}, "ground_state": {"method": "r²SCAN+U", "program": "dft", "energy_above_hull_meV_per_atom": 20}, "notes_on_the_results": {"notes": ["By their coarse meshes of k-points, the list's energies can be several meV off.", "The crystal's relaxation began in space group R32 with 20 atoms in the primitive cell, and didn't keep that symmetry.", "Spins are opposed in all of the Fe2–Fe2 pairs at 3.19 Å and in all of the Fe1–Fe2 pairs at 3.21 Å. The pairs that O bridges at over 140° are Pu–O–Pu at 6.10 Å (153°), all opposed.", "This is the lowest state found from 20 collinear starts. The list's distances and energies, per Fe or Pu atom, are from rougher runs with fewer k-points, on the structure relaxed from parallel spins. With the two compared states relaxed and with the full k-points, this state lies 28 meV per Fe or Pu atom below parallel spins. The list leaves out further states, from −22 up.", "The electrons with a U may settle in several states, and this is the lowest that a search found in this cell. The orbitals with a U have less symmetry than the starting structure, and the atoms were free to follow. An order of f orbitals can distort a crystal far more here than it really does. A run that starts from free atoms' orbitals, with high parallel spins, ends instead in a metal. That lies 25 meV per atom above the lowest state that a search of the orbitals finds, with both on a starting guess that a learned potential had relaxed and DFT hadn't.", "The ground state's band edges weren't searched for again with spin–orbit coupling, so its gap with that may be too wide."]}}